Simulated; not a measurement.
{"material": "amorphous Si₀.₇Ga₀.₃O₁.₈₅ on SiGe", "family": "amorphous insulators on silicon, germanium and other cubic channels", "design": {"channel": "SiGe", "host": "Si", "guest": "Ga", "share": 0.3, "nitrogen": 0}, "what": "one cell of amorphous Si₀.₇Ga₀.₃O₁.₈₅", "formula": "Ga12O74Si28", "method": "Quenched from the melt with the learned potential PET-MAD, which also gave the vibrations, and relaxed with its cell in r²SCAN (our DFT code). The gap with vibrations is from one snapshot, so its difference from the gap at rest is noisy. A gap is at Γ. It passes over one filled level for every 20 anions, and up to as many empty ones that are spread over fewer than ten atoms. The optical permittivity is from r²SCAN in VASP.", "check_against_measurements": {"summary": "This method failed its check, against internal photoemission from one group on 12 channels and photoemission from seven groups on silicon. Between channels, a change in the insulator's conduction edge over the channel's valence edge was 0.68 eV off (root mean square), where 0.5 was allowed and predicting no change gives 0.70. A change of insulator was 0.69 eV off for electrons, against 0.64, and 0.87 for holes, against 0.92. Without silica, both were about twice as far off as predicting no change. Against internal photoemission, the conduction edges of insulators other than silica lay 0.5 eV too low on silicon, on average, and 0.5 eV too high on germanium. Barriers for holes were 0.7 eV too high on average, and Al₂O₃'s and HfO₂'s on silicon 0.9 to 2.3 eV too high. Nine of the alloy channels weren't compared, SiGe among them. The channel's gap, which the barrier for electrons subtracts, is unchecked, as are the density, the permittivity and the bonds.", "properties": {}}, "caveats": ["By our own rule, a cell is partly crystallised if its cations' strongest Bragg peak is over half a perfect crystal's. Glassy ones have 0.15 to 0.4 of it, and some lie between.", "The hybrid's gaps of these glasses can miss those of real films by about 2 eV either way. Silica's is 9.9 eV against a measured 8.9 (Afanas'ev and Stesmans, 2000)."], "quench_ps": 14.1, "partly_crystallised": false, "density_g_cm3": 2.604, "optical_permittivity_zz": 2.271, "gap_ev": {"r2scan": 4.487, "hse06": 5.693, "dielectric_dependent_pbe0": 8.452, "dielectric_dependent_pbe0_with_vibrations": 7.993}, "cations": {"Ga": {"anions_around": 3.917, "median_bond_angstrom": 1.816}, "Si": {"anions_around": 4.0, "median_bond_angstrom": 1.622}}, "largest_force_left_ev_angstrom": 0.036, "structure_from_learned_potential": {"lattice_angstrom": [[12.188, 0.0, 0.0], [0.0, 12.188, 0.0], [0.0, 0.0, 12.188]], "sites_fractional": [["Ga", 0.9972, 0.6192, 0.8544], ["O", 0.3742, 0.1503, 0.1684], ["O", 0.0234, 0.4167, 0.5504], ["O", 0.2529, 0.7148, 0.4968], ["O", 0.3631, 0.6425, 0.6692], ["O", 0.1655, 0.7462, 0.6895], ["Ga", 0.8515, 0.0769, 0.0122], ["Ga", 0.5091, 0.4567, 0.1461], ["O", 0.5576, 0.77, 0.669], ["Si", 0.808, 0.7923, 0.3307], ["O", 0.4834, 0.4542, 0.8019], ["O", 0.7394, 0.3337, 0.2562], ["Si", 0.4056, 0.4172, 0.9072], ["Si", 0.347, 0.0554, 0.0818], ["O", 0.5324, 0.3231, 0.2175], ["O", 0.6794, 0.3213, 0.8408], ["O", 0.6723, 0.8321, 0.8401], ["Si", 0.2652, 0.9064, 0.2638], ["O", 0.7566, 0.9957, 0.723], ["O", 0.2384, 0.1746, 0.7804], ["Si", 0.8244, 0.5352, 0.0437], ["Ga", 0.7515, 0.2867, 0.9796], ["O", 0.8539, 0.4042, 0.4249], ["O", 0.1541, 0.4869, 0.1389], ["Ga", 0.0182, 0.7912, 0.2014], ["Si", 0.5493, 0.7986, 0.7984], ["O", 0.867, 0.2058, 0.9458], ["O", 0.9142, 0.7253, 0.2839], ["O", 0.0704, 0.6654, 0.1409], ["O", 0.3265, 0.2924, 0.3715], ["O", 0.7042, 0.0861, 0.5305], ["O", 0.827, 0.9599, 0.93], ["O", 0.1411, 0.3451, 0.7057], ["O", 0.04, 0.486, 0.345], ["Si", 0.3229, 0.1749, 0.8793], ["Si", 0.3815, 0.2753, 0.4906], ["O", 0.9063, 0.4751, 0.1291], ["O", 0.1854, 0.5401, 0.6187], ["O", 0.7344, 0.4388, 0.0035], ["Si", 0.9626, 0.4773, 0.4513], ["Si", 0.0383, 0.0276, 0.6049], ["O", 0.6013, 0.5332, 0.6034], ["Si", 0.1073, 0.9801, 0.3659], ["O", 0.2885, 0.2462, 0.5798], ["O", 0.6773, 0.5737, 0.8072], ["O", 0.3195, 0.5166, 0.9047], ["Si", 0.7194, 0.3141, 0.7113], ["Ga", 0.3843, 0.2759, 0.2397], ["O", 0.9273, 0.5989, 0.4872], ["O", 0.825, 0.9223, 0.3043], ["Ga", 0.3463, 0.6895, 0.3833], ["Si", 0.2775, 0.5252, 0.1942], ["Si", 0.0876, 0.4585, 0.6597], ["Si", 0.7174, 0.5509, 0.6852], ["O", 0.6392, 0.3879, 0.4382], ["Si", 0.5002, 0.0163, 0.8962], ["O", 0.8011, 0.7737, 0.4621], ["O", 0.6679, 0.2199, 0.0846], ["Si", 0.1612, 0.6056, 0.0569], ["Si", 0.6794, 0.6253, 0.2232], ["Ga", 0.0147, 0.5275, 0.2097], ["O", 0.8828, 0.5877, 0.9418], ["Si", 0.0453, 0.8055, 0.705], ["O", 0.9107, 0.0576, 0.5882], ["O", 0.7476, 0.6222, 0.1091], ["O", 0.2876, 0.5689, 0.3139], ["O", 0.3586, 0.4209, 0.1679], ["O", 0.4378, 0.1205, 0.8418], ["O", 0.4563, 0.0062, 0.0224], ["O", 0.2863, 0.625, 0.1013], ["O", 0.7921, 0.2083, 0.6879], ["O", 0.4793, 0.657, 0.4408], ["O", 0.283, 0.9537, 0.1412], ["O", 0.4418, 0.3922, 0.5279], ["O", 0.0825, 0.9684, 0.4929], ["O", 0.6093, 0.3146, 0.6361], ["Si", 0.7425, 0.4187, 0.3577], ["O", 0.5105, 0.4332, 0.9968], ["O", 0.7773, 0.431, 0.6786], ["Si", 0.7892, 0.0858, 0.6316], ["Si", 0.8714, 0.7008, 0.5479], ["O", 0.3516, 0.2995, 0.9195], ["O", 0.0075, 0.0417, 0.3057], ["O", 0.7866, 0.6507, 0.6381], ["O", 0.6951, 0.7471, 0.2739], ["O", 0.4749, 0.9085, 0.8229], ["O", 0.6309, 0.149, 0.2979], ["O", 0.7325, 0.5424, 0.314], ["O", 0.1304, 0.8615, 0.289], ["O", 0.8514, 0.0878, 0.1583], ["O", 0.9658, 0.9113, 0.1367], ["O", 0.6313, 0.0381, 0.8939], ["Ga", 0.497, 0.6715, 0.5816], ["Si", 0.7259, 0.954, 0.8457], ["O", 0.2729, 0.1081, 0.983], ["O", 0.1247, 0.6101, 0.9359], ["O", 0.1036, 0.1415, 0.622], ["O", 0.4743, 0.18, 0.4871], ["Si", 0.6482, 0.2472, 0.2115], ["O", 0.9914, 0.7621, 0.8153], ["Si", 0.2355, 0.6623, 0.6141], ["Ga", 0.6237, 0.4624, 0.8872], ["Si", 0.1917, 0.2287, 0.6687], ["Ga", 0.4007, 0.6005, 0.81], ["O", 0.4915, 0.7, 0.8664], ["O", 0.5552, 0.584, 0.1982], ["O", 0.2356, 0.0127, 0.3439], ["O", 0.0097, 0.5197, 0.7443], ["Ga", 0.6084, 0.1478, 0.4429], ["O", 0.9653, 0.7751, 0.6016], ["O", 0.347, 0.813, 0.2969], ["Si", 0.57, 0.409, 0.5506], ["Si", 0.909, 0.9923, 0.2267], ["O", 0.0585, 0.9392, 0.7019]]}, "structure_after_r2scan": {"lattice_angstrom": [[12.323, -0.164, 0.046], [-0.164, 11.887, -0.032], [0.046, -0.032, 12.219]], "sites_fractional": [["Ga", 0.9987, 0.6186, 0.8587], ["O", 0.3696, 0.1532, 0.1566], ["O", 0.0204, 0.4152, 0.5526], ["O", 0.2568, 0.7243, 0.5011], ["O", 0.3616, 0.6453, 0.6714], ["O", 0.1716, 0.7561, 0.6951], ["Ga", 0.8542, 0.0879, 0.0101], ["Ga", 0.5113, 0.4597, 0.1443], ["O", 0.5656, 0.7605, 0.6742], ["Si", 0.8146, 0.7987, 0.3355], ["O", 0.4788, 0.454, 0.8014], ["O", 0.7375, 0.3274, 0.256], ["Si", 0.4024, 0.4156, 0.9074], ["Si", 0.3452, 0.0509, 0.0744], ["O", 0.5324, 0.3232, 0.2152], ["O", 0.674, 0.322, 0.843], ["O", 0.673, 0.8309, 0.8482], ["Si", 0.2654, 0.9081, 0.2644], ["O", 0.7506, 0.9896, 0.7181], ["O", 0.239, 0.1694, 0.7734], ["Si", 0.825, 0.5357, 0.0482], ["Ga", 0.7436, 0.2904, 0.9807], ["O", 0.8525, 0.3953, 0.425], ["O", 0.1556, 0.4816, 0.1399], ["Ga", 0.0184, 0.7901, 0.2013], ["Si", 0.5537, 0.7936, 0.8024], ["O", 0.8648, 0.2218, 0.9477], ["O", 0.9154, 0.7275, 0.2878], ["O", 0.0686, 0.6606, 0.1429], ["O", 0.3297, 0.2899, 0.3689], ["O", 0.7025, 0.0869, 0.5269], ["O", 0.8275, 0.9704, 0.9245], ["O", 0.1465, 0.3487, 0.705], ["O", 0.0381, 0.4789, 0.345], ["Si", 0.3211, 0.1681, 0.873], ["Si", 0.3817, 0.2716, 0.4878], ["O", 0.9053, 0.4673, 0.127], ["O", 0.1801, 0.547, 0.6178], ["O", 0.7257, 0.4449, 0.0081], ["Si", 0.9607, 0.4719, 0.4517], ["Si", 0.0327, 0.0304, 0.6004], ["O", 0.6038, 0.5314, 0.6002], ["Si", 0.1098, 0.9852, 0.3631], ["O", 0.2874, 0.2446, 0.5758], ["O", 0.676, 0.5776, 0.8055], ["O", 0.3168, 0.5149, 0.9075], ["Si", 0.7146, 0.312, 0.7143], ["Ga", 0.3844, 0.2759, 0.2362], ["O", 0.9228, 0.5961, 0.4827], ["O", 0.8341, 0.9306, 0.3042], ["Ga", 0.3461, 0.6925, 0.3868], ["Si", 0.2775, 0.5265, 0.195], ["Si", 0.0859, 0.4593, 0.6606], ["Si", 0.7161, 0.5534, 0.6841], ["O", 0.6414, 0.3719, 0.4424], ["Si", 0.5013, 0.0166, 0.8919], ["O", 0.8122, 0.7839, 0.4673], ["O", 0.6641, 0.213, 0.0837], ["Si", 0.1607, 0.604, 0.0594], ["Si", 0.6847, 0.6268, 0.2307], ["Ga", 0.015, 0.5154, 0.2088], ["O", 0.883, 0.5887, 0.9451], ["Si", 0.0497, 0.8077, 0.7072], ["O", 0.9061, 0.0568, 0.5858], ["O", 0.7596, 0.6262, 0.1211], ["O", 0.2841, 0.5704, 0.3153], ["O", 0.3609, 0.4246, 0.1683], ["O", 0.4369, 0.1186, 0.8362], ["O", 0.4552, 0.0041, 0.0171], ["O", 0.2837, 0.6298, 0.1037], ["O", 0.7873, 0.2061, 0.6906], ["O", 0.4773, 0.6596, 0.4426], ["O", 0.2819, 0.949, 0.1396], ["O", 0.4445, 0.3906, 0.5268], ["O", 0.0771, 0.9711, 0.4879], ["O", 0.6045, 0.3091, 0.6414], ["Si", 0.742, 0.4109, 0.3602], ["O", 0.5066, 0.4341, 0.9958], ["O", 0.7737, 0.4312, 0.6787], ["Si", 0.7851, 0.0834, 0.6283], ["Si", 0.8764, 0.7015, 0.5478], ["O", 0.3477, 0.2943, 0.9197], ["O", 0.0181, 0.0504, 0.2982], ["O", 0.7888, 0.6539, 0.6371], ["O", 0.7001, 0.7504, 0.2852], ["O", 0.4793, 0.9049, 0.8186], ["O", 0.6202, 0.1418, 0.2954], ["O", 0.7284, 0.5383, 0.3216], ["O", 0.1315, 0.8619, 0.2892], ["O", 0.8623, 0.0954, 0.1553], ["O", 0.971, 0.912, 0.1344], ["O", 0.6312, 0.0436, 0.8905], ["Ga", 0.4965, 0.6689, 0.5828], ["Si", 0.7249, 0.9577, 0.8449], ["O", 0.2708, 0.0943, 0.9736], ["O", 0.1251, 0.6088, 0.9387], ["O", 0.0976, 0.1482, 0.617], ["O", 0.4713, 0.1744, 0.4855], ["Si", 0.6431, 0.242, 0.21], ["O", 0.9958, 0.7646, 0.8181], ["Si", 0.2369, 0.6701, 0.6175], ["Ga", 0.619, 0.4663, 0.8873], ["Si", 0.1921, 0.2294, 0.666], ["Ga", 0.3967, 0.6007, 0.8109], ["O", 0.4933, 0.6947, 0.8722], ["O", 0.5618, 0.5886, 0.1979], ["O", 0.2379, 0.0184, 0.3429], ["O", 0.0088, 0.5166, 0.7482], ["Ga", 0.6048, 0.1451, 0.4415], ["O", 0.9762, 0.7681, 0.6029], ["O", 0.3478, 0.8177, 0.3001], ["Si", 0.5712, 0.4023, 0.5523], ["Si", 0.9182, 0.9983, 0.2224], ["O", 0.0567, 0.9447, 0.6988]]}, "run_times": ["r²SCAN and HSE06 on the channel's crystal in our DFT code (8 atoms): 40 s on 16 vCPUs (AMD EPYC).", "melt, quench and vibrations of the glass with PET-MAD, 6 runs (114 atoms): 1,283 to 2,801 s each on 4 vCPUs (AMD EPYC, Intel Xeon).", "r²SCAN relaxation of the glass in our DFT code, 6 runs (114 atoms): 145 to 784 s each on 16 vCPUs (AMD EPYC, Intel Xeon).", "levels of the glass in our DFT code, once with HSE06 and twice with dielectric-dependent PBE0, 6 runs (114 atoms): 273 to 791 s each on 16 vCPUs (AMD EPYC, Intel Xeon).", "melt and quench of the insulator on the channel with PET-MAD, 10 runs (238 atoms): 671 to 2,438 s each on 16 vCPUs (AMD EPYC, Intel Xeon).", "r²SCAN relaxation of the stack in our DFT code, 10 runs (238 atoms): 186 to 750 s each on 16 vCPUs (AMD EPYC, Intel Xeon)."]}